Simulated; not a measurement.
{"series": "The hops that limit the travel of guests between the sites in fcc Ni", "what_changes": "the guest", "about": "These values are gathered from the members' own records, and the series may have further members that aren't given here. A pair of members is compared in the methods that have both. The methods disagree on it if two put it in opposite orders, each by more than any stated margin, and it's otherwise too close to tell if one is within that margin. Signs are counted likewise. A percentage is null where the mean size is within the margin. Agreement between methods doesn't show that they're right.", "quantities": [{"quantity": "the migration volume, in Å³", "methods_and_checks": ["Plane-wave PAW DFT, from supercells' stresses, with each method on its own lattice. This kind missed its check against measurements. The main methods missed five measured migration volumes, all small and four of them in metals, by 93% of their mean size on average, and one in its sign. PBEsol came within 15% on average of ten activation volumes of diffusion in Cu, Ag, Au and Al, but those are mostly the vacancy's formation. Five interstitials' anisotropies at rest in bcc metals came within 4% on average, though four were measured only as one range. No compound or saddle's anisotropy was checked. The k-mesh suits the barrier and the migration volume, in which its error mostly cancels, but is coarse for each state's own relaxation volume and dipole. "], "members": [{"member": "an interstitial B", "RPBE": 2.1, "PBEsol": 1.8}, {"member": "an interstitial C", "RPBE": 3.1, "PBEsol": 2.6}, {"member": "an interstitial F", "RPBE": -0.5, "PBEsol": -0.5}, {"member": "an interstitial H", "RPBE": 1.2, "PBEsol": 1.0}, {"member": "an interstitial He", "RPBE": -0.2, "PBEsol": -0.2}, {"member": "an interstitial N", "RPBE": 2.1, "PBEsol": 1.8}, {"member": "an interstitial O", "RPBE": -0.2, "PBEsol": -0.2}], "agreement": {"margin": 0.7, "PBEsol against RPBE": {"on_each_member's_sign": {"agree": 4, "disagree": 0, "too_close_to_tell": 3}, "on_each_pair's_order": {"agree": 17, "disagree": 0, "too_close_to_tell": 4}, "mean_difference": -0.186, "mean_absolute_difference_as_percent_of_the_mean_size": 13.8, "mean_absolute_difference_in_changes_between_members_as_percent_of_their_mean_size": 13.6}}}]}